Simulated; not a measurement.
{"formula": "Te", "space_group": "P3_121", "property": "point defect", "of": {"defect": "I on Te's site"}, "method": {"name": "HSE06 supercell at one k-point, with the atoms relaxed from where r²SCAN+rVV10 left them after a search in PBEsol, and corrected for its size, with r²SCAN+rVV10's changes of energy in a larger supercell of 117 atoms", "program": "VASP 6.6.1, with our DFT code for the band gap and the permittivities, our DFT code for the step to the valence-band top and the gap's change on relaxing, and pydefect 0.10.1 for the correction", "known_error": "Twenty donors' levels were 0.13 eV from measured ones on average, but the eight deeper than 0.1 eV were 0.3 off and the worst 1.2; those tests had no larger supercell and no relaxation in the hybrid. Any check of this hybrid's levels against measurement, here or in the notes, used r²SCAN's step from the supercell's highest filled level to the valence-band top. None was repeated with the hybrid's own step, which is used here. That step is calculated in our DFT code, and is taken to be the same in VASP."}, "notes": ["A DX centre isn't ruled out, since the search has missed that deep state of charge −1 in other such donors. Only the nearest neighbours are listed, so longer bonds may be left out.", "A shallow level's depth isn't the hybrid's own, since the model takes its mass and permittivity from the study in r²SCAN.", "The remaining notes are on the crystal's structure and ground state.", "The ground state's two gaps alone don't show whether spin–orbit coupling has inverted the bands.", "With spin–orbit coupling a gap in r²SCAN+rVV10 is usually too narrow, unless the bands are inverted, so it needn't be nearer the real one than the gap without."], "caution": "Some of these results are doubtful; see the notes after them.", "structure": {"cell": {"a": 4.466, "c": 5.949}, "sites": [["Te", "3a", 0.2649, 0, "1/3"]], "relaxed_in": "r²SCAN+rVV10", "starting_structure": "a measured one from the Crystallography Open Database"}, "values": {"host_band_gap_eV": 0.6, "stable_charges": [1, 0], "further_charges_may_be_stable": true, "transition_levels": [{"charges": "+1/0", "above_valence_band_eV": 0.6, "below_conduction_band_eV": 0.0, "kind": "shallow donor"}]}, "ground_state": {"method": "r²SCAN+rVV10", "program": "our DFT code", "energy_above_hull_meV_per_atom": 0, "magnetic_order": "none"}, "notes_on_the_results": {"notes": ["Charges from +1 to −1 were calculated, in a supercell of 54 atoms whose images lie 13.4 Å apart. There, at one mean-value k-point, away from Γ, VASP relaxed eleven defect structures with PBEsol, and then, with r²SCAN+rVV10, the best at each charge that the defect held. A relaxation stops, often at its first step in the second functional, once it is predicted to gain under 4 meV more in the first or 8 meV in the second, and that gain is counted. One that runs out of steps may have up to 50 meV left. The size correction (after Kumagai and Oba) uses a static permittivity of 38 to 54 by axis. Across a direct gap of only 0.34 eV that permittivity may be too large, and so the correction too small.", "VASP then relaxed the perfect cell and three of the defect's structures in HSE06, on the same lattice but without dispersion forces. The perfect cell's atoms moved by up to 0.04 Å, which gained 0.27 eV, and the defect's structures were given the same moves beforehand. The valence-band top is the perfect cell's highest level, moved by HSE06's own step from its k-point to the true top, and the gap of 0.6 eV is HSE06's by our DFT code. These values leave out spin–orbit coupling, which narrows the ground state's gap by 0.18 eV. The step from the perfect cell's highest filled level to the valence-band top is 0.35 eV, by two HSE06 runs in our DFT code: the relaxed perfect supercell at its one k-point, and the crystal's own cell on a k-mesh, with its atoms given that part of the supercell's moves which keeps the crystal's symmetry. Having only one k-point shifts that level, usually downwards through the exact exchange, and counting the step from it cancels that error.", "With r²SCAN+rVV10, VASP also relaxed the states that are stable or nearly so in a larger supercell, of 117 atoms whose images lie 17.2 Å apart, and corrected them likewise. That changed their energies by −0.05 eV at +1, −0.01 eV at 0 and +0.08 eV at −1. HSE06 wasn't run in that cell, and its energies at those charges are given the same changes.", "As the Fermi level rises through the gap, the defect's charge goes from +1 to 0. (+1/0) is shallow: no deeper state of its electron was found, and a hydrogen-like model with a calculated band mass of 0.11 free-electron masses binds it by under 0.01 eV. No negative state was found to be stable in the gap (though the crossing (+1/−1) lies only 0.09 eV inside the conduction band).", "Counting from the valence-band top, the study from r²SCAN+rVV10's energies, in the same gap, has (+1/0) shallow, under 0.01 eV from the conduction-band bottom by a hydrogen-like model.", "At a charge of +1, it has 4 Te at 3.03 to 3.69 Å, where Te had 4 Te at 2.81 to 3.53 Å, and lies 0.4 Å off the site.", "At a charge of −1 it can rearrange, but the best such structure that was found misses being stable by 0.19 eV where it comes nearest: it has 1 Te at 2.84 Å, where Te had 2 Te at 2.81 Å, and lies 0.5 Å off the site.", "The defect's own relaxation in HSE06 gained 0.03 eV at +1, 0.05 eV at 0 and 0.13 eV at −1.", "The remaining notes are on the crystal's structure and ground state.", "Learned potentials relaxed some other structures of this formula and put them higher, and DFT didn't calculate them, so one may still be lower.", "In r²SCAN+rVV10, a gap as narrow as this crystal's is often half the real one, or less."]}, "run_times": {"this_property": ["Our DFT code, r²SCAN single point, 2 runs (3 atoms): 4 s (100 k-points) and 4 s (525 k-points) on 4 vCPUs.", "Our DFT code, r²SCAN single point with band energies, 5 runs (3 atoms): from 6 s (288 k-points, bands at 14 k-points) to 12 s (288 k-points, bands at 132 k-points) on 4 vCPUs, summing to 43 s.", "Our DFT code, HSE06 single point with band energies (3 atoms, 144 k-points, bands at 3 k-points): 27 s on 16 vCPUs (AMD EPYC).", "Our DFT code, r²SCAN DFPT Γ-point phonons, permittivity and Born charges with their ground state (3 atoms, 525 k-points, 972-point k-mesh for the density and further k-points of its own for the field's response): 2.9 min on 4 vCPUs (Intel Xeon Platinum 8259CL).", "pydefect, finite-size charge corrections, 14 runs: 2 to 3 s each on 4 vCPUs (AMD EPYC), summing to 33 s.", "Our DFT code, HSE06 single point of the perfect supercell for the step to the valence-band top (54 atoms, 1 k-point): 19 s on 16 vCPUs (Intel Xeon).", "Our DFT code, HSE06 single point with band edges, on the relaxed atoms, for the step to the valence-band top (3 atoms, 245 k-points): 10 s on 16 vCPUs (Intel Xeon).", "Our DFT code, HSE06 single point with band edges for the step to the valence-band top (3 atoms, 245 k-points): 51 s on 16 vCPUs (Intel Xeon).", "Its runs, timed or not, include those on the perfect crystal, and the semilocal search for the defect's structures."]}}